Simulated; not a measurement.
{"formula": "YWO4Cl", "space_group": "C2/m", "property": "relaxed structure and formation energy", "method": {"name": "r²SCAN", "program": "dft", "known_error": "On oxides and halides in our tests, it missed measured formation enthalpies by 0.07 eV per atom and volumes by 1% on average. Its competing phases and elements may have used any of our builds. Put on one zero, their energies agreed within 0.13 meV per atom in nine of ten, but about one magnetic run in fifty ended in another state."}, "notes": ["A learned potential took the relaxation's first steps, and DFT finished it. No distortion of lower symmetry was looked for, except any that an order of spins or orbitals brings, so the crystal may be unstable against one.", "The values with spin–orbit coupling rest on a further run, with no atom moved. All the others leave it out.", "The hull is built from a list of measured and predicted phases of these elements, in the same method. Most of those were relaxed by a learned potential and then loosely by DFT, which in a few left the potential's cell as it was.", "In our tests the cohesive energies of 22 transition metals missed by 0.4 eV per atom on average, and a compound carries its elements' errors in proportion.", "A label such as O1 counts that element's sites, in the structure's order.", "The formation energy is relative to hcp Y (ferromagnetic in r²SCAN, unlike the real metal; the moments lower that metal by about 40 meV per Y atom), bcc W, O₂ molecules and Cl₂ molecules.", "Our list of phases has no other structure of this formula, so none was compared.", "The relaxed crystal is itself among the listed phases, one from the Materials Project.", "In a wide-gap oxide of Ti, V, Nb, Ta, Mo or W, the gap in r²SCAN is typically 0 to 15% below the measured edge of absorption, by our tests."], "structure": {"cell": {"a": 10.268, "b": 7.257, "c": 6.866, "beta": 107.57}, "sites": [["Y", "4i", 0.2228, 0, 0.1154], ["W", "4i", 0.3633, 0, 0.7336], ["O", "4i", 0.297, 0, 0.4662], ["O", "4i", 0.4563, 0, 0.1945], ["O", "8j", 0.1999, 0.3093, 0.1555], ["Cl", "4i", 0.0106, 0, 0.7649]], "relaxed_in": "r²SCAN", "before_relaxation": {"source": "a calculated one from the Materials Project", "space_group": "C2/m", "cell": {"a": 10.377, "b": 7.376, "c": 6.952, "beta": 107.23}, "sites": [["Y", "4i", 0.2221, 0, 0.116], ["W", "4i", 0.3628, 0, 0.7324], ["O", "4i", 0.2936, 0, 0.4638], ["O", "4i", 0.456, 0, 0.2019], ["O", "8j", 0.1996, 0.3098, 0.1513], ["Cl", "4i", 0.0107, 0, 0.7684]]}}, "values": {"formation_energy_eV_per_atom": -2.839, "energy_above_hull_meV_per_atom": 0, "cohesive_energy_eV_per_atom": 6.37, "band_gap_eV": 3.66, "gap_is_direct": false, "least_direct_gap_eV": 4.0, "density_g_per_cm3": 5.07, "volume_Å3_per_atom": 17.42, "magnetic_order": "none", "formation_energy_with_spin_orbit_eV_per_atom": -2.832, "band_gap_with_spin_orbit_eV": 3.64, "least_direct_gap_with_spin_orbit_eV": 3.98, "dimensions_of_bonding": 3, "is_polar": false, "nearest_neighbours_Å": {"W–O": 1.76, "Y–O": 2.28, "Y–Cl": 2.72}, "neighbours": {"Y": "6 O (4 at 2.28 to 2.30 and 2 at 2.63 Å) and 2 Cl at 2.72 and 2.76 Å [YO₆Cl₂ triangular dodecahedron]", "W": "4 O (1 at 1.76, 1 at 1.77 and 2 at 1.79 Å) [WO₄ tetrahedron, angles 101 to 112°]", "O1": "1 W at 1.76 Å and 1 Y at 2.30 Å", "O2": "1 W at 1.77 Å and 1 Y at 2.29 Å", "O3": "1 W at 1.79 Å and 2 Y at 2.28 and 2.63 Å", "Cl": "2 Y at 2.72 and 2.76 Å (106° apart)"}, "shortest_distances_of_other_pairs_Å": {"Y–W": 3.35, "W–W": 3.88}, "lowest_mixture_of_other_formulas": [{"formula": "Y2W3O12", "space_group": "C2/c", "share_of_atoms": 0.809, "formation_energy_eV_per_atom": -2.866, "structure_is_by_analogy": true}, {"formula": "YCl3", "space_group": "C2/m", "share_of_atoms": 0.191, "formation_energy_eV_per_atom": -2.627, "structure_is_from": "the Materials Project"}], "energy_above_that_mixture_meV_per_atom": -19}, "notes_on_the_results": {"notes": ["Through its 6 O and 2 Cl, Y shares edges with 3 Y and 1 W, and corners with 4 W. Through its 4 O, W shares an edge with 1 Y, and corners with 4 Y.", "No moments survive from a start with parallel spins.", "The band gap is indirect, from the zone-boundary point k = (0.5, 0.5, 0) to the zone-boundary point k = (0, 0, 0.5). The least direct gap lies at a point near k = (0.03, 0, 0.11). Here k is in the reciprocal axes of the conventional cell."]}, "run_times": {"relaxation_and_ground_state": ["The learned potential PET-MAD, first guess at the structure, which DFT may not use (14 atoms): 20 s on 4 vCPUs (Intel Xeon).", "r²SCAN single point, 2 runs (14 atoms): 6 s (24 k-points) and 9 s (48 k-points, spin-polarised) on 4 vCPUs (AMD EPYC).", "r²SCAN single point (14 atoms, 180 k-points): 8 s on 16 vCPUs (AMD EPYC).", "r²SCAN relaxation (14 atoms, 48 k-points, 6 steps): 9 s on 16 vCPUs (AMD EPYC).", "r²SCAN single point with band energies, 2 runs (14 atoms, 48 k-points): 6 s (bands at 70 k-points) and 10 s (bands at 107 k-points) on 16 vCPUs (AMD EPYC).", "r²SCAN single point with band energies (14 atoms, 48 k-points, bands at 26 k-points): 10 s on 4 vCPUs (AMD EPYC).", "r²SCAN+SOC single point with band energies (14 atoms, 24 k-points, bands at 12 k-points): 9 s on 16 vCPUs (AMD EPYC).", "Together these used 14 vCPU-minutes."]}}